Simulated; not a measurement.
{"formula": "Ba2CuIrO6", "space_group": "I4/m", "property": "band gap and magnetic moments under pressure", "method": {"name": "r²SCAN, from cells of slightly less and more volume with the shape and atoms relaxed, at 0 K", "program": "dft", "known_error": "In our tests of r²SCAN on nine mostly stiff crystals without moments, the gap's dE/d ln V was on average 1.0 eV from the measured one and its dE/dP 7 meV per GPa, though a soft crystal's error per GPa can be many times that, and those tests say nothing of a magnet's slopes."}, "notes": ["The slopes leave out spin–orbit coupling, which can change them.", "The remaining notes are on the crystal's structure and ground state.", "The magnetic orders were compared without spin–orbit coupling, which is strong on Ir, and can change which is lowest.", "r²SCAN can choose the wrong magnetic order, or give one to a crystal that really has none."], "caution": "Some of these results are doubtful; see the notes after them.", "values": {"gap_slope_with_pressure_meV_per_GPa": -3.4, "gap_slope_with_log_volume_eV": 0.38, "least_direct_gap_slope_with_log_volume_eV": 0.09, "log_moment_slope_with_log_volume": -0.14, "hydrostatic_bulk_modulus_GPa": 112}, "structure": {"cell": {"a": 5.53, "c": 8.709}, "sites": [["Ba", "4d", 0, 0.5, 0.25], ["Cu", "2a", 0, 0, 0], ["Ir", "2b", 0, 0, 0.5], ["O", "4e", 0, 0, 0.2785], ["O", "8h", 0.2308, 0.2727, 0]], "relaxed_in": "r²SCAN", "starting_structure": "a calculated one, made by putting other elements into a structure from the Materials Project or the Crystallography Open Database and relaxing it with the learned potential PET-OMat"}, "ground_state": {"method": "r²SCAN", "program": "dft", "energy_above_hull_meV_per_atom": 14, "band_gap_eV": 0.54, "band_gap_with_spin_orbit_eV": 0.47, "magnetic_order": "antiferromagnetic"}, "notes_on_the_results": {"notes": ["With 2% less and more volume (steps of 0.02 in ln V), and the shape and atoms relaxed, in the same magnetic order, the pressure changes by +2.38 and −2.11 GPa, which is a bulk modulus of 112 GPa. Each 1% of volume changes a by 0.10% and c by 0.79%.", "The r²SCAN gap changes by −8 meV when squeezed and by +8 meV when stretched, so dE/d ln V is 0.38 eV and dE/dP is −3.4 meV per GPa.", "The least direct gap changes by −3 meV when squeezed and by +1 meV when stretched, so its dE/d ln V is 0.09 eV and its dE/dP is −0.8 meV per GPa. The two sides differ, so that slope is rough.", "The integral of the spin density's size, which is 0.36 μB per atom, changes by +0.30% when squeezed and by −0.27% when stretched, so d ln m/d ln V is −0.14.", "A slope of under 1 eV in the volume is within the method's error, so even its sign is unsure.", "The remaining notes are on the crystal's structure and ground state.", "In its magnetic order, a distortion shifts atoms by up to 0.03 Å, which is averaged out in the structure that is given.", "Without a U, the gap in r²SCAN of a compound with moments on an open d shell can be several times too narrow."]}, "run_times": {"this_property": ["r²SCAN relaxation in a fixed cell, 9 runs (20 atoms, 168 k-points, spin-polarised): from 53 s (1 step) to 2.1 min (5 steps) on 16 vCPUs (AMD EPYC), summing to 15 min.", "r²SCAN single point with band energies, 3 runs (20 atoms, 168 k-points, bands at 96 k-points, spin-polarised): 68 to 86 s each on 16 vCPUs (AMD EPYC), summing to 3.8 min.", "Together these used 4.9 vCPU-hours."]}}